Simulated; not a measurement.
{"formula": "La6InSi2", "space_group": "Immm", "property": "magnetic moments under pressure", "method": {"name": "r²SCAN, from cells of slightly less and more volume with the shape and atoms relaxed, at 0 K", "program": "dft", "known_error": "In our tests of r²SCAN on three strongly magnetic metals, the net moment's fall with pressure was within 12% of the measured one in two of them, but three times too small in YFe₂, and in 29 crystals whose d ln m/d ln V was 1 or more, another meta-GGA found no magnetic order in half, and typically differed by a factor of two in the rest."}, "caution": "The crystal's structure or ground state is in some doubt; see the notes after the results.", "values": {"log_moment_slope_with_log_volume": -2.09, "hydrostatic_bulk_modulus_GPa": 42.1}, "structure": {"cell": {"a": 10.066, "b": 10.463, "c": 10.767}, "sites": [["La", "8l", 0, 0.2056, 0.241], ["La", "8m", 0.2931, 0, 0.32], ["La", "8n", 0.2752, 0.1825, 0], ["In", "2a", 0, 0, 0], ["In", "2c", 0.5, 0.5, 0], ["Si", "4g", 0, 0.3784, 0], ["Si", "4j", 0.5, 0, 0.1105]], "relaxed_in": "r²SCAN", "starting_structure": "a calculated one from the Alexandria database"}, "ground_state": {"method": "r²SCAN", "program": "dft", "energy_above_hull_meV_per_atom": 11, "magnetic_order": "ferromagnetic", "kind_of_order_is_decided_in_this_method": false}, "notes_on_the_results": {"notes": ["With 2% less and more volume (steps of 0.02 in ln V), and the shape and atoms relaxed, in the same magnetic order, the pressure changes by +0.87 and −0.81 GPa, which is a bulk modulus of 42.1 GPa. Each 1% of volume changes a by 0.34%, b by 0.32% and c by 0.34%.", "The integral of the spin density's size, which is 0.10 μB per atom, changes by +4.04% when squeezed and by −4.31% when stretched, so d ln m/d ln V is −2.09. The net moment changes by +0.041 and −0.042 μB per formula unit.", "The remaining notes are on the crystal's structure and ground state.", "The magnetic order is undecided, since the lowest states are too close to rank with confidence. DFT often gives a metal weak moments that the real one lacks, so this one's may not be real."]}, "run_times": {"this_property": ["r²SCAN relaxation in a fixed cell, 6 runs (18 atoms, 192 k-points, spin-polarised): from 2.3 min (1 step) to 11 min (5 steps) on 16 vCPUs (Intel Xeon), summing to 38 min."]}}